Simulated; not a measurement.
{"material": "amorphous As₁₆Se₄₈S₂₆Te₁₀", "nominal_atomic_percent": {"As": 16.0, "S": 26.0, "Se": 48.0, "Te": 10.0}, "how_its_cells_were_made": "A learned potential (a NEP) cooled 6 melts of about 100 atoms (starting temperature 1200 K) at 0.7 K/ps, under 0.3 GPa, and another, PET-MAD, annealed them. VASP, in r²SCAN+rVV10 without spin, then relaxed each glass's atoms and volume at 0 K. The melts were cooled under a load, which was chosen to bring six trial glasses near their measured densities. So fast a quench leaves more disorder than a real glass has, and the composition may really crystallise or unmix.", "cell": "Number 3 of 5. One cell's values scatter about the glass's.", "atoms_in_the_cell": {"As": 16, "S": 26, "Se": 48, "Te": 10}, "structure": {"method": "A learned potential's quench, last relaxed in r²SCAN+rVV10 by our DFT code.", "cubic_cell_side_angstrom": 14.428, "positions_angstrom": {"As": [[0.9, 2.32, 13.78], [7.92, 0.95, 12.31], [8.43, 10.04, 6.2], [3.99, 10.37, 0.87], [13.18, 12.95, 1.9], [5.44, 7.26, 4.52], [6.57, 4.53, 12.5], [2.65, 8.5, 5.02], [13.33, 8.31, 5.37], [8.27, 6.66, 2.19], [7.46, 10.66, 10.66], [4.47, 2.06, 13.84], [3.21, 13.51, 0.68], [0.1, 10.89, 4.07], [9.99, 12.98, 10.76], [10.5, 8.33, 0.36]], "S": [[1.96, 7.73, 10.07], [5.78, 9.4, 3.72], [5.74, 11.3, 9.31], [6.83, 4.94, 1.78], [2.58, 9.3, 11.34], [5.15, 0.3, 0.62], [12.77, 7.3, 3.39], [9.38, 1.12, 8.15], [2.62, 1.03, 12.93], [6.94, 8.52, 10.0], [12.27, 7.42, 13.67], [4.21, 13.8, 5.62], [9.87, 6.17, 0.71], [0.39, 1.46, 1.42], [1.98, 12.09, 8.79], [9.99, 2.48, 2.23], [12.8, 10.82, 2.56], [4.29, 7.79, 6.43], [3.47, 7.04, 3.42], [9.11, 0.59, 6.14], [1.41, 1.54, 5.58], [4.1, 12.13, 2.28], [3.08, 12.1, 5.47], [5.05, 13.03, 10.1], [11.83, 7.15, 6.74], [1.82, 9.8, 1.36]], "Se": [[8.67, 5.54, 11.92], [6.19, 13.41, 4.65], [11.49, 13.76, 3.49], [8.98, 3.98, 10.17], [8.92, 8.72, 12.98], [6.5, 0.14, 9.24], [13.64, 1.05, 12.61], [13.35, 9.08, 12.68], [0.3, 1.0, 7.38], [13.42, 4.36, 6.64], [3.2, 10.95, 7.37], [11.77, 9.83, 11.12], [0.95, 7.24, 6.17], [13.7, 12.23, 5.9], [12.06, 13.84, 9.72], [9.37, 11.17, 9.23], [2.59, 4.08, 8.35], [7.92, 13.14, 6.2], [7.95, 9.7, 3.85], [3.51, 8.26, 13.02], [10.3, 2.7, 14.4], [8.15, 7.67, 6.72], [1.79, 7.91, 0.15], [10.82, 11.59, 12.51], [12.68, 3.86, 14.31], [10.64, 10.38, 5.35], [4.18, 2.33, 8.19], [11.71, 1.66, 3.31], [12.55, 7.23, 8.73], [2.39, 1.76, 2.45], [12.54, 0.85, 6.51], [12.54, 4.62, 12.15], [1.15, 6.22, 11.38], [6.15, 1.77, 10.88], [0.77, 13.07, 3.2], [3.59, 11.81, 13.38], [5.71, 3.41, 6.83], [5.79, 5.8, 0.02], [3.4, 3.43, 1.19], [5.09, 5.86, 10.9], [7.61, 2.37, 14.22], [7.36, 9.65, 0.03], [0.15, 10.87, 9.36], [9.36, 5.74, 4.21], [8.67, 7.63, 9.0], [14.08, 5.13, 8.69], [4.47, 3.4, 4.81], [9.85, 2.1, 11.23]], "Te": [[11.69, 5.17, 3.53], [13.8, 2.79, 10.68], [9.08, 13.17, 1.28], [10.86, 14.34, 13.99], [3.09, 4.37, 11.16], [2.03, 3.95, 5.56], [11.18, 2.84, 7.43], [7.07, 12.17, 14.09], [14.06, 12.93, 10.92], [12.32, 10.76, 7.43]]}}, "density": {"method": "The volume that VASP's r²SCAN+rVV10 gave after the learned potential's quench.", "known_error": "It was about 4% under the measured density in 32 chalcogenide glasses and films.", "g_per_cm3": 3.92}, "thermal_conductivity": {"method": "Calculated by the harmonic theory of Allen and Feldman, in r²SCAN+rVV10 without spin, by our plane-wave PAW DFT code. That relaxed the cell's atoms again at its volume, to 0.003 eV/Å, and found its force constants by perturbation theory, at 300 eV and Γ. They were interpolated to 4×4×4 wavevectors, with the long-ranged forces of the Born charges. A mode's diffusivity sums its couplings to the others by the heat flux, and we gave that sum's delta function a Gaussian's standard deviation of 0.39 meV, which is four spacings of the lower half of the modes. The modes have Bose–Einstein statistics, and the structure is frozen at every temperature. Anharmonicity, the long free paths of sound waves, any electrons' heat and a film's interfaces are left out.", "known_error": "It usually reads low, and it failed its check on changes. For about 35 chalcogenide glasses and films at room temperature, it gave a median of about 0.75 of the measured value, and 0.6 to 1.15 for eight in ten. Most bulk selenides read about 0.7, as did Ge₂Sb₂Te₅, the best-measured film, while one laboratory's films and two Te-rich glasses mostly read high. It followed the changes among bulk Ge–Ga–Se glasses, but among like tellurides it did worse than assuming none. Other temperatures are unchecked, and many such glasses soften or crystallise below 600 K.", "cautions": ["Some of these results are doubtful; see the notes after them."], "at_300_k_w_per_m_k": 0.139, "along_x_y_and_z_at_300_k_w_per_m_k": [0.155, 0.14, 0.122], "by_temperature_w_per_m_k": {"100 K": 0.129, "150 K": 0.135, "200 K": 0.137, "250 K": 0.138, "300 K": 0.139, "400 K": 0.14, "500 K": 0.14, "600 K": 0.14}, "notes_on_the_results": {"cautions": ["In this cell, some interpolated modes away from Γ are imaginary, and are left out."]}}, "dielectric_response": {"method": "Perturbation theory in r²SCAN+rVV10 by our DFT code, on one shifted k-point, with the ions' part from the harmonic modes at Γ. One soft mode can dominate that part in a cell.", "known_error": "These weren't checked against measurements, and defect levels in a quenched cell's gap can inflate them. In 99 chalcogenide cells the electronic constant was a median 6% above that of a method in VASP, and the static one 9%. In this cell, the program warned that the k-points may be too few for this response.", "electronic_dielectric_constant": 8.41, "static_dielectric_constant": 17.7, "mean_born_charges_e": {"As": 1.87, "S": -0.84, "Se": -0.37, "Te": 0.95}}, "notes_on_the_results": {"remarks": ["One melt gave no relaxation. The relaxation stalled."]}, "run_times": ["r²SCAN+rVV10 relaxation, perturbation theory with a field and Allen–Feldman sums in our DFT code (100 atoms): 1,008 s on 16 vCPUs (AMD EPYC)."]}